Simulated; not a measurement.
{"formula": "Pt8CuGa2", "space_group": "C2/m", "property": "optical response and colour of a metal", "method": {"name": "r²SCAN", "program": "dft", "known_error": "In our tests on 21 metals, its reflectance near 633 nm missed the measured one by 4 percentage points in the median, but by 19 to 28 in copper, TiN and AuAl₂, and in an earlier test by 38 in VN."}, "notes": ["The spectrum is that of independent particles, without local fields or spin–orbit coupling. The free electrons' damping isn't calculated, but taken as 0.1 eV. The transitions between bands are smeared by 0.1 eV, and their lifetimes, which would smooth peaks and dips, are left out.", "A reflectance is a flat surface's at normal incidence, and the colour is that of its mirror reflection in daylight. They and ε are means over polarisations. The film is free-standing and has that mean ε, and the sunlight is AM1.5G. The sphere is far smaller than the wavelength, and a value for a range is a mean over photon energy.", "The lowest plasmon is taken as the first energy at which ε₁ rises through zero with an ε₂ under 2, or under 5 if that zero is sharp."], "structure": {"cell": {"a": 13.899, "b": 3.981, "c": 6.19, "beta": 107.71}, "sites": [["Pt", "4i", 0.0971, 0, 0.4622], ["Pt", "4i", 0.1759, 0, 0.9307], ["Pt", "4i", 0.3519, 0, 0.784], ["Pt", "4i", 0.4559, 0, 0.2676], ["Cu", "2a", 0, 0, 0], ["Ga", "4i", 0.2799, 0, 0.3436]], "relaxed_in": "r²SCAN", "starting_structure": "a calculated one from the Alexandria database"}, "values": {"unscreened_plasma_energy_of_free_electrons_eV": 3.74, "least_unscreened_plasma_energy_over_polarisations_eV": 3.6, "polarisation_of_plasmon_and_onset": "none, as they are those of the mean ε", "lowest_plasmon_eV": null, "interband_onset_eV": null, "reflectance_percent": {"450 nm": 57, "550 nm": 64, "633 nm": 67, "650 nm": 67}, "permittivity_at_633_nm": {"ε1": -11, "ε2": 24}, "interband_ε2": {"0.5 eV": 101, "0.75 eV": 62, "1 eV": 59, "1.25 eV": 48, "1.5 eV": 36, "2 eV": 23, "3 eV": 13, "5 eV": 6.1}, "plasmonic_quality_−ε1/ε2_at_633_nm": 0.48, "colour_CIELAB": {"L*": 84, "a*": 0, "b*": 6, "C*": 6}, "sunlight_absorbed_by_an_opaque_piece_percent": 33, "daylight_through_a_10_nm_film_percent": 21, "width_of_hyperbolic_range_eV": 0.0, "absorption_of_a_small_sphere_in_water_um2_per_um3": {"400 to 700 nm": 16, "700 to 1350 nm": 3.4}, "mean_interband_ε2_from_800_to_2500_nm": 58}, "ground_state": {"method": "r²SCAN", "program": "dft", "energy_above_hull_meV_per_atom": 79, "magnetic_order": "none"}, "notes_on_the_results": {"notes": ["The free electrons' plasma energy is 3.74 eV (4.0 at 27° from c, 3.6 along b and 3.6 at 45° from a). The mean ε₁ first rises through zero at 5.16 eV, but with an ε₂ of 5.8 that is too damped to count as a plasmon. The mean ε has no plasmon up to 24 eV.", "The mean ε₂ of the transitions between bands is already over 1 at 0.3 eV, the lowest energy that is looked at, so no onset is given.", "At 633 nm, depending on the polarisation, the reflectance runs from 65 to 70%, a contrast of 5 points.", "The absorption of a small sphere of it in water has no strong, clear peak between 0.5 and 5 eV, but rises to 67 μm² per μm³ by 5 eV. The sphere's plasmon needs ε₁ near −3.5 and a small ε₂.", "From 4.90 eV to 5.35 eV, ε₁ is negative for one polarisation and positive for another, and that is the widest of several such stretches. But to count as hyperbolic it has to be larger in size than ε₂ in both, and no such range is 0.05 eV wide. Within that stretch it comes nearest at 5.17 eV, where ε is −0.56 + 6.0i at 53° from a and 0.53 + 5.7i at 35° from c."]}, "run_times": {"this_property": ["r²SCAN single point with independent-particle optics (11 atoms, 432 k-points, 187 bands, k·p interpolation between the k-points): 82 s on 16 vCPUs (Intel Xeon)."]}}